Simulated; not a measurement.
{"formula": "Rb3VF6", "space_group": "C2/m", "property": "dielectric response", "method": {"name": "r²SCAN+U (U = 1 eV on V) finite displacements for the vibrations and the Born charges, by forces and Berry phases, and HSE06 perturbation theory for the electronic permittivity, at 0 K, in its magnetic order", "program": "dft", "known_error": "In our tests of this method on magnetic insulators in which HSE06 gave a value, most of them with a U, the electronic permittivity was typically 5% from the measured one (12 crystals, whose mean errors reached 10%), and the static one typically 7% (15, many measured at room temperature, whose mean errors reached 21%)."}, "notes": ["Perturbation theory here doesn't take r²SCAN with spin, so the electronic permittivity is HSE06's, on the same structure.", "The indices and the reflectance, at normal incidence, hold well below the gap and above the vibrations, and the polarisability is by Clausius and Mossotti's relation. A single permittivity is a mean over directions, and the single index and the reflectance follow from the mean electronic permittivity. The principal indices are listed lowest first, and the birefringence is their spread.", "Tensors have x along a and y in the plane of a and b, and a Born tensor is that of the atom at its site's listed position, with a row for each direction of the field. An element's sites are numbered in the structure's order.", "The listed frequencies are harmonic, at Γ and transverse, with each degenerate set given once. Stability away from Γ wasn't calculated.", "The remaining notes are on the crystal's structure and ground state.", "In our tests on five chlorides and bromides, the gap in r²SCAN with a U was up to 1.5 eV too narrow. We have tested no fluoride, whose gap may be several eV too narrow.", "r²SCAN+U can choose the wrong magnetic order, or give one to a crystal that really has none.", "With a U, an order of the d orbitals can distort a crystal far more than it really does."], "caution": "The crystal's structure or ground state is in some doubt; see the notes after the results.", "values": {"static_permittivity": 6.17, "electronic_permittivity": 2.06, "ionic_permittivity": 4.1, "refractive_index": 1.44, "principal_refractive_indices": [1.435, 1.436, 1.438], "birefringence": 0.003, "reflectance_below_the_gap": 0.032, "electronic_polarisability_Å3_per_formula_unit": 11.6, "static_permittivity_tensor": [[6.53, 0, 0.09], [0, 6.77, 0], [0.09, 0, 5.21]], "electronic_permittivity_tensor": [[2.06, 0, 0], [0, 2.07, 0], [0, 0, 2.06]], "born_charges_e": [{"site": "Rb1", "mean": 1.29, "tensor": [[1.25, 0, -0.05], [0, 1.23, 0], [0.04, 0, 1.4]]}, {"site": "Rb2", "mean": 1.22, "tensor": [[1.21, 0, -0.01], [0, 1.24, 0], [-0.04, 0, 1.22]]}, {"site": "V", "mean": 3.11, "tensor": [[3.13, 0, 0.04], [0, 3.1, 0], [0.02, 0, 3.11]]}, {"site": "F1", "mean": -1.14, "tensor": [[-1.21, 0, -0.46], [0, -0.78, 0], [-0.46, 0, -1.45]]}, {"site": "F2", "mean": -1.14, "tensor": [[-1.09, 0.37, 0.24], [0.38, -1.32, -0.27], [0.23, -0.27, -1.01]]}], "infrared_active_frequencies_cm-1": [76, 83, 97, 113, 113, 139, 171, 180, 181, 273, 274, 278, 477, 485, 490], "permittivity_that_each_adds": [0.58, 0.57, 0.21, 0.73, 0.66, 0.57, 0.02, 0.04, 0.01, 0.05, 0.01, 0.03, 0.22, 0.2, 0.2], "other_optical_frequencies_cm-1": [37, 60, 74, 89, 98, 110, 230, 230, 246, 328, 347, 521], "highest_polar_longitudinal_frequency_cm-1": 562}, "structure": {"cell": {"a": 10.83, "b": 6.266, "c": 6.544, "beta": 123.47}, "sites": [["Rb", "2a", 0, 0, 0], ["Rb", "4i", 0.2405, 0, 0.732], ["V", "2d", 0, 0.5, 0.5], ["F", "4i", 0.2973, 0, 0.2128], ["F", "8j", 0.0514, 0.2805, 0.3477]], "relaxed_in": "r²SCAN+U (U = 1 eV on V)", "starting_structure": "a calculated one from the Materials Cloud three-dimensional crystals database, as copied in the data set Massive Atomic Diversity"}, "ground_state": {"method": "r²SCAN+U", "program": "dft", "energy_above_hull_meV_per_atom": 0, "magnetic_order": "ferromagnetic", "kind_of_order_is_decided_in_this_method": false}, "notes_on_the_results": {"notes": ["Of the 4.10 that the ions add to the mean permittivity, 0.73 comes from the vibration at 113 cm⁻¹ (kinetic energy 50% Rb and 42% F), 0.66 from that at 113 cm⁻¹ (54% Rb and 37% F) and 0.58 from that at 76 cm⁻¹ (79% Rb and 17% F). The polar vibrations' mean frequency, weighted by what each adds and taken over inverse squares, is 108 cm⁻¹.", "The lowest optical vibration's kinetic energy is 72% F and 28% Rb, and the highest one's 100% F.", "The structure's symmetry forbids piezoelectricity.", "For comparison, the crystal was relaxed again and calculated wholly in PBEsol, with a U of 2.4 eV on V. Its volume there is 0.7% smaller. Its gap on the k-mesh is then 1.88 eV. That gives a mean electronic permittivity of 2.23 and a static one of 6.99, with the lowest vibration at 32 cm⁻¹. That relaxation, and any run in PBEsol with phonons or Berry phases, count in this record's times, but not in its values.", "The remaining notes are on the crystal's structure and ground state.", "The crystal's relaxation moved far from the starting structure.", "The crystal's relaxation began in space group Fm-3m with 10 atoms in the primitive cell, and didn't keep that symmetry.", "The magnetic order is undecided, since the lowest states are too close to rank with confidence."]}, "run_times": {"this_property": ["r²SCAN+U finite-difference Γ-point phonons with their ground state (10 atoms, 84 k-points, spin-polarised): 2.4 min on 16 vCPUs (AMD EPYC).", "r²SCAN+U single point with Berry-phase polarisation, 7 runs (10 atoms, 5×5×5 k-mesh, spin-polarised): 25 to 44 s each on 4 vCPUs (AMD EPYC), summing to 4.3 min.", "r²SCAN+U single point with Berry-phase polarisation, 12 runs (10 atoms, 5×5×5 k-mesh, spin-polarised): 12 to 22 s each on 16 vCPUs (AMD EPYC), summing to 3.7 min.", "HSE06 single point (10 atoms, 24 k-points, spin-polarised): 78 s on 16 vCPUs (AMD EPYC).", "HSE06 DFPT permittivity and Born charges with their ground state (10 atoms, 24 k-points, further k-points of its own for the field's response, spin-polarised): 1.8 min on 16 vCPUs (AMD EPYC).", "PBEsol+U single point, 5 runs (10 atoms, spin-polarised): from 5 s (3×3×3 k-mesh, light settings) to 19 s (192 k-points) on 4 vCPUs (AMD EPYC), summing to 47 s.", "PBEsol+U search for the lowest filling of the orbitals, 2 runs (10 atoms, 16 k-points, spin-polarised, light settings): 4 to 33 s each on 4 vCPUs (AMD EPYC).", "PBEsol+U relaxation (10 atoms, 48 k-points, spin-polarised, 5 steps): 13 s on 4 vCPUs (AMD EPYC).", "PBEsol+U single point with band energies (10 atoms, 192 k-points, bands at 107 k-points, spin-polarised): 17 s on 16 vCPUs (AMD EPYC).", "PBEsol+U single point with band energies (10 atoms, 192 k-points, bands at 10 k-points, spin-polarised): 18 s on 4 vCPUs (AMD EPYC).", "PBEsol+U DFPT Γ-point phonons, permittivity and Born charges with their ground state (10 atoms, 84 k-points, further k-points of its own for the field's response, spin-polarised): 80 s on 16 vCPUs (AMD EPYC).", "Together these used 3.3 vCPU-hours."]}}